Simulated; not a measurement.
{"formula": "C8H10Cu2I3NO2", "space_group": "P-1", "property": "band gap", "method": {"name": "HSE06, without phonons or spin–orbit coupling, but for the values that name the coupling", "program": "dft", "known_error": "In our tests on 80 compounds of Cu or Ag, HSE06 missed the measured gap by 0.35 eV on average, and was usually too narrow."}, "notes": ["HSE06's band edges were sought on its k-mesh, at points where the ground state's bands lie at or near their edges, and where its own levels pointed to a narrower gap. So a place that symmetry doesn't fix is usually taken from those bands, and is only rough.", "The change that spin–orbit coupling makes to the gap is from HSE06 made self-consistent with it.", "Coordinates of k are in the reciprocal axes of the conventional cell.", "The remaining notes are on the crystal's structure and ground state.", "r²SCAN binds monovalent Cu in halides too weakly against divalent Cu and the metal, by 0.3 to 0.5 eV for each Cu atom in our tests against measurement. So it makes the real CuCl, CuBr and CuI unstable, and halides with less Cu too stable."], "caution": "The crystal's structure or ground state is in some doubt; see the notes after the results.", "structure": {"cell": {"a": 8.041, "b": 8.552, "c": 10.907, "alpha": 87, "beta": 70.92, "gamma": 80}, "sites": [["N", "2i", 0.1431, 0.0159, 0.2759], ["H", "2i", 0.0787, 0.878, 0.1529], ["H", "2i", 0.1271, 0.7254, 0.4974], ["H", "2i", 0.1954, 0.1645, 0.3975], ["H", "2i", 0.2493, 0.0269, 0.7493], ["H", "2i", 0.3177, 0.4192, 0.5177], ["H", "2i", 0.2936, 0.2691, 0.6388], ["H", "2i", 0.3496, 0.8212, 0.231], ["H", "2i", 0.3721, 0.9752, 0.1136], ["H", "2i", 0.3647, 0.4473, 0.6648], ["H", "2i", 0.4105, 0.0039, 0.2628], ["Cu", "2i", 0.0708, 0.5712, 0.0617], ["Cu", "2i", 0.3633, 0.4459, 0.0659], ["C", "2i", 0.024, 0.963, 0.232], ["C", "2i", 0.0883, 0.8146, 0.5728], ["C", "2i", 0.0907, 0.1266, 0.3701], ["C", "2i", 0.1557, 0.9833, 0.7131], ["C", "2i", 0.214, 0.8718, 0.613], ["C", "2i", 0.3329, 0.9497, 0.2172], ["C", "2i", 0.3692, 0.3622, 0.5927], ["C", "2i", 0.4096, 0.8151, 0.5547], ["O", "2i", 0.4443, 0.7046, 0.4648], ["O", "2i", 0.4783, 0.1353, 0.4132], ["I", "2i", 0.1163, 0.54, 0.2902], ["I", "2i", 0.2024, 0.2553, 0.9677], ["I", "2i", 0.3509, 0.703, 0.9063]], "relaxed_in": "r²SCAN+rVV10", "starting_structure": "a measured one from the Crystallography Open Database"}, "values": {"band_gap_eV": 1.25, "gap_type": "indirect", "valence_top_at": "zone-boundary point k = (0, 0.5, −0.5)", "conduction_bottom_at": "zone-boundary point k = (0.5, 0.5, 0.5)", "least_direct_gap_eV": 1.31, "least_direct_gap_at": "near k = (0.05, −0.4, 0.27)", "band_gap_with_spin_orbit_eV": 1.17, "least_direct_gap_with_spin_orbit_eV": 1.24}, "ground_state": {"method": "r²SCAN+rVV10", "program": "dft", "energy_above_hull_meV_per_atom": 177, "band_gap_eV": 0.31, "band_gap_with_spin_orbit_eV": 0.29, "magnetic_order": "none"}, "notes_on_the_results": {"notes": ["The coupling changes the ground state's gap by at most a third, and on average narrows its direct gaps by under a third of the least one, so the bands are taken not to be inverted by it.", "The remaining notes are on the crystal's structure and ground state.", "Its volume ends 7% smaller than in the measured structure from which it began. The calculation leaves out thermal and zero-point expansion.", "The ground state's band edges weren't searched for again with spin–orbit coupling, so its gap with that may be too wide."]}, "run_times": {"this_property": ["HSE06 single point with band energies, 3 runs (52 atoms): from 34 s (8 k-points, bands at 5 k-points) to 53 s (18 k-points, bands at 7 k-points) on 32 vCPUs (AMD EPYC), summing to 2.2 min.", "HSE06+SOC single point with band energies (52 atoms, 18 k-points, bands at 4 k-points): 5.6 min on 32 vCPUs (AMD EPYC).", "Together these used 4.2 vCPU-hours."]}}